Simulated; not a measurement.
{"formula": "Au5InGa", "space_group": "P4/mmm", "property": "relaxed structure and formation energy", "method": {"name": "r²SCAN", "program": "dft", "known_error": "On alloys and other crystals with few anions or none in our tests, it missed measured formation enthalpies by 0.05 eV per atom and volumes by 1.5% on average. Its competing phases and elements may have used any of our builds. Put on one zero, their energies agreed within 0.13 meV per atom in nine of ten, but about one magnetic run in fifty ended in another state."}, "notes": ["The values with spin–orbit coupling rest on a further run, with no atom moved. All the others leave it out.", "The hull is built from a list of measured and predicted phases of these elements, in the same method. Most of those were relaxed by a learned potential and then loosely by DFT, which in a few left the potential's cell as it was.", "In our tests the cohesive energies of 22 transition metals missed by 0.4 eV per atom on average, and a compound carries its elements' errors in proportion.", "The states at the Fermi level are averaged over about 0.1 eV.", "A label such as Au1 counts that element's sites, in the structure's order.", "The formation energy is relative to fcc Au, tetragonal In and α-Ga.", "Our list of phases has no other structure of this formula, so none was compared."], "caution": "Some of these results are doubtful; see the notes after them.", "values": {"formation_energy_eV_per_atom": -0.099, "energy_above_hull_meV_per_atom": 49, "cohesive_energy_eV_per_atom": 3.29, "band_gap_eV": 0.0, "states_at_fermi_level_per_eV_per_atom": 0.3, "unenhanced_sommerfeld_coefficient_mJ_per_K2_per_mol_of_atoms": 0.71, "density_g_per_cm3": 14.89, "volume_Å3_per_atom": 18.64, "magnetic_order": "none", "formation_energy_with_spin_orbit_eV_per_atom": -0.094, "band_gap_with_spin_orbit_eV": 0.0, "states_at_fermi_level_with_spin_orbit_per_eV_per_atom": 0.31, "dimensions_of_bonding": 3, "is_polar": false, "nearest_neighbours_Å": {"Au–Ga": 2.62, "Au–Au": 2.96, "Au–In": 2.96}, "neighbours": {"Au1": "8 Au at 2.96 Å and 4 In at 3.04 Å [cuboctahedron]", "Au2": "2 Ga at 2.62 Å (110° apart), 7 Au (2 at 2.96, 1 at 3.00 and 4 at 3.04 Å) and 2 In at 2.96 Å", "In": "12 Au (8 at 2.96 and 4 at 3.04 Å) [cuboctahedron]", "Ga": "8 Au at 2.62 Å [cube]"}, "shortest_distances_of_other_pairs_Å": {"In–Ga": 3.53}, "lowest_mixture_of_other_formulas": [{"formula": "Au10In3", "space_group": "P6_3/m", "share_of_atoms": 0.557, "formation_energy_eV_per_atom": -0.131, "structure_is_from": "the Materials Project"}, {"formula": "Au3Ga2", "space_group": "Pnma", "share_of_atoms": 0.357, "formation_energy_eV_per_atom": -0.187, "structure_is_from": "Alexandria"}, {"formula": "Au5In", "space_group": "R32", "share_of_atoms": 0.086, "formation_energy_eV_per_atom": -0.095, "structure_is_from": "Alexandria"}], "energy_above_that_mixture_meV_per_atom": 49}, "structure": {"cell": {"a": 4.299, "c": 7.058}, "sites": [["Au", "1a", 0, 0, 0], ["Au", "4i", 0, 0.5, 0.2877], ["In", "1c", 0.5, 0.5, 0], ["Ga", "1d", 0.5, 0.5, 0.5]], "relaxed_in": "r²SCAN", "before_relaxation": {"source": "a calculated one from the Alexandria database", "space_group": "P4/mmm", "cell": {"a": 4.379, "c": 7.056}, "sites": [["Au", "1a", 0, 0, 0], ["Au", "4i", 0, 0.5, 0.2859], ["In", "1c", 0.5, 0.5, 0], ["Ga", "1d", 0.5, 0.5, 0.5]]}}, "notes_on_the_results": {"notes": ["DFT reaches this structure both by itself and after a learned potential has taken the relaxation's first steps. No distortion of lower symmetry was looked for, except any that an order of spins or orbitals brings, so the crystal may be unstable against one.", "In a separate calculation of its elastic constants at 0 K, a strain lowered the structure's energy, so it came out mechanically unstable. These values are for it undistorted.", "No lower state came from starting with parallel spins."]}, "run_times": {"relaxation_and_ground_state": ["The learned potential PET-MAD, first guess at the structure, which DFT may not use (7 atoms): 11 s on 4 vCPUs (Intel Xeon).", "r²SCAN single point, 6 runs (7 atoms): from 8 s (64 k-points, spin-polarised) to 14 s (640 k-points) on 4 vCPUs (AMD EPYC), summing to 64 s.", "r²SCAN relaxation, 3 runs (7 atoms): from 10 s (100 k-points, 5 steps) to 15 s (294 k-points, 7 steps) on 4 vCPUs (AMD EPYC), summing to 36 s.", "r²SCAN relaxation (7 atoms, 640 k-points, 5 steps): 10 s on 16 vCPUs (AMD EPYC).", "r²SCAN single point with band energies (7 atoms, 384 k-points, bands at 160 k-points): 12 s on 4 vCPUs (AMD EPYC).", "r²SCAN single point with density of states (7 atoms, 128 k-points, 1,024-point k-mesh for the density of states): 19 s on 4 vCPUs (AMD EPYC).", "r²SCAN+SOC single point with density of states (7 atoms, 128 k-points, 1,024-point k-mesh for the density of states): 15 s on 16 vCPUs (AMD EPYC).", "Together these used 16 vCPU-minutes."]}}